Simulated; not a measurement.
{"formula": "ScZr5", "space_group": "Cmmm", "property": "relaxed structure and formation energy", "method": {"name": "r²SCAN", "program": "dft", "known_error": "On alloys and other crystals with few anions or none in our tests, it missed measured formation enthalpies by 0.05 eV per atom and volumes by 1.5% on average. Its competing phases and elements may have used any of our builds. Put on one zero, their energies agreed within 0.13 meV per atom in nine of ten, but about one magnetic run in fifty ended in another state."}, "notes": ["A learned potential took the relaxation's first steps, and DFT finished it. No distortion of lower symmetry was looked for, except any that an order of spins or orbitals brings, so the crystal may be unstable against one.", "The hull is built from a list of measured and predicted phases of these elements, in the same method. Most of those were relaxed by a learned potential and then loosely by DFT, which in a few left the potential's cell as it was.", "In our tests the cohesive energies of 22 transition metals missed by 0.4 eV per atom on average, and a compound carries its elements' errors in proportion.", "The states at the Fermi level are averaged over about 0.1 eV.", "A label such as Zr1 counts that element's sites, in the structure's order.", "The formation energy is relative to hcp Sc (ferromagnetic in r²SCAN, unlike the real metal; the moments lower that metal by about 40 meV per Sc atom) and ω-Zr (lower in r²SCAN than its usual form)."], "values": {"formation_energy_eV_per_atom": 0.066, "energy_above_hull_meV_per_atom": 84, "cohesive_energy_eV_per_atom": 5.35, "band_gap_eV": 0.0, "states_at_fermi_level_per_eV_per_atom": 1.49, "unenhanced_sommerfeld_coefficient_mJ_per_K2_per_mol_of_atoms": 3.51, "density_g_per_cm3": 5.93, "volume_Å3_per_atom": 23.4, "magnetic_order": "none", "dimensions_of_bonding": 3, "is_polar": false, "nearest_neighbours_Å": {"Zr–Zr": 3.19, "Sc–Zr": 3.2}, "neighbours": {"Sc": "12 Zr (4 at 3.20, 4 at 3.22 and 4 at 3.23 Å) [cuboctahedron]", "Zr1": "4 Sc at 3.20 Å and 8 Zr (4 at 3.22 and 4 at 3.23 Å) [cuboctahedron]", "Zr2": "10 Zr (2 at 3.19, 6 at 3.20 and 2 at 3.23 Å) and 2 Sc at 3.23 Å [cuboctahedron]", "Zr3": "10 Zr (6 at 3.20, 2 at 3.21 and 2 at 3.22 Å) and 2 Sc at 3.22 Å [cuboctahedron]"}, "lowest_mixture_of_other_formulas": [{"formula": "ScZr8", "space_group": "P6/mmm", "share_of_atoms": 0.938, "formation_energy_eV_per_atom": -0.02, "structure_is_by_analogy": true}, {"formula": "Sc", "share_of_atoms": 0.062}], "energy_above_that_mixture_meV_per_atom": 84}, "structure": {"cell": {"a": 4.531, "b": 13.693, "c": 4.525}, "sites": [["Sc", "2a", 0, 0, 0], ["Zr", "2c", 0.5, 0, 0.5], ["Zr", "4i", 0, 0.332, 0], ["Zr", "4j", 0, 0.167, 0.5]], "relaxed_in": "r²SCAN", "before_relaxation": {"source": "a calculated one from the Alexandria database", "space_group": "Cmmm", "cell": {"a": 4.534, "b": 13.703, "c": 4.491}, "sites": [["Sc", "2a", 0, 0, 0], ["Zr", "2c", 0.5, 0, 0.5], ["Zr", "4i", 0, 0.3325, 0], ["Zr", "4j", 0, 0.1664, 0.5]]}}, "notes_on_the_results": {"notes": ["Another structure of this formula, one built by analogy with a form of ScHf₅, in space group P-62m, lies 71 meV per atom below the crystal. That structure has a formation energy of −0.005 eV per atom and 23.5 Å³ per atom, and is listed with 6 atoms in its primitive cell. On its own mesh of k-points, that structure's gap is zero in r²SCAN.", "No lower state came from starting with parallel or opposed spins."]}, "run_times": {"relaxation_and_ground_state": ["The learned potential PET-MAD, first guess at the structure, which DFT may not use (6 atoms): 10 s on 4 vCPUs (AMD EPYC).", "r²SCAN single point, 20 runs (6 atoms): from 8 s (216 k-points, light settings) to 51 s (216 k-points, spin-polarised, light settings) on 4 vCPUs (Intel Xeon), summing to 9.0 min.", "r²SCAN relaxation (6 atoms, 256 k-points, 5 steps): 31 s on 4 vCPUs (Intel Xeon).", "r²SCAN single point with band energies (6 atoms, 288 k-points, bands at 261 k-points): 7 s on 16 vCPUs (Intel Xeon).", "Together these used 41 vCPU-minutes."]}}